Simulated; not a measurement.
{"material": "amorphous Ge₃₇S₅₀Se₁₃", "nominal_atomic_percent": {"Ge": 37.0, "S": 50.0, "Se": 13.0}, "how_its_cells_were_made": "A learned potential (a NEP) cooled 6 melts of about 100 atoms (starting temperature 1200 K) at 0.7 K/ps, under 0.3 GPa, and another, PET-MAD, annealed them. VASP, in r²SCAN+rVV10 without spin, then relaxed each glass's atoms and volume at 0 K. The melts were cooled under a load, which was chosen to bring six trial glasses near their measured densities. So fast a quench leaves more disorder than a real glass has, and the composition may really crystallise or unmix.", "cells": 6, "density": {"method": "The volume that VASP's r²SCAN+rVV10 gave after the learned potential's quench.", "known_error": "It was about 4% under the measured density in 32 chalcogenide glasses and films.", "g_per_cm3": 3.29}, "thermal_conductivity": {"method": "Calculated by the harmonic theory of Allen and Feldman, in r²SCAN+rVV10 without spin, by our plane-wave PAW DFT code. That relaxed each cell's atoms again at its volume, to 0.003 eV/Å, and found its force constants by perturbation theory, at 300 eV and Γ. They were interpolated to 4×4×4 wavevectors, with the long-ranged forces of the Born charges. A mode's diffusivity sums its couplings to the others by the heat flux, and we gave that sum's delta function a Gaussian's standard deviation of 0.55 to 0.57 meV, which is four spacings of the lower half of the modes. The modes have Bose–Einstein statistics, and the structure is frozen at every temperature. Anharmonicity, the long free paths of sound waves, any electrons' heat and a film's interfaces are left out.", "known_error": "It usually reads low, and it failed its check on changes. For about 35 chalcogenide glasses and films at room temperature, it gave a median of about 0.75 of the measured value, and 0.6 to 1.15 for eight in ten. Most bulk selenides read about 0.7, as did Ge₂Sb₂Te₅, the best-measured film, while one laboratory's films and two Te-rich glasses mostly read high. It followed the changes among bulk Ge–Ga–Se glasses, but among like tellurides it did worse than assuming none. Other temperatures are unchecked, and many such glasses soften or crystallise below 600 K.", "numerical_tests": "In tests on about ten chalcogenide cells, another k-point moved the value at 300 K by up to 4%, and the recommended 500 eV by about 1% at most. Leaving out the Born charges' forces lowered it by 2 to 6%. VASP's force constants, with our own sum, gave 7% more in one cell. Twice the atoms moved GeSe₂'s by −1 ± 3%.", "at_300_k_w_per_m_k": 0.214, "its_standard_error_over_the_cells": 0.005, "by_cell_at_300_k_w_per_m_k": {"1": 0.218, "2": 0.218, "3": 0.217, "4": 0.193, "5": 0.227, "6": 0.212}, "thermal_diffusivity_at_300_k_mm2_per_s": 0.154, "by_temperature_w_per_m_k": {"100 K": 0.173, "150 K": 0.193, "200 K": 0.204, "250 K": 0.21, "300 K": 0.214, "400 K": 0.218, "500 K": 0.22, "600 K": 0.221}}, "minimum_thermal_conductivity": {"method": "Cahill and Pohl's formula, for comparison, with the speeds of sound from Voigt's averages of VASP's r²SCAN+rVV10 elastic constants. For those a learned potential proposed how the ions follow a strain.", "known_error": "It reads high. For about 35 chalcogenides, the value at 300 K was a median 1.3 times the measured one, and 1.1 to 2.1 for eight in ten. Such cells' Young's moduli average about 14% under the measured ones, so the speeds are probably a little low.", "longitudinal_and_transverse_speeds_km_per_s": [2.87, 1.63], "at_300_k_w_per_m_k": 0.37, "at_high_temperature_w_per_m_k": 0.38}, "thermodynamics": {"method": "Our harmonic sums over the same r²SCAN+rVV10 modes of our DFT code, at constant volume.", "known_error": "They weren't checked against measurements. They leave out anharmonicity, expansion, the glass transition and the configurational entropy.", "heat_capacity_j_per_g_k": {"100 K": 0.257, "150 K": 0.332, "200 K": 0.378, "250 K": 0.405, "300 K": 0.422, "400 K": 0.441, "500 K": 0.451, "600 K": 0.456}, "vibrational_entropy_at_300_k_j_per_k_and_mole_of_atoms": 32.7, "zero_point_energy_mev_per_atom": 38.5}, "vibrations": {"method": "Our sums over the same harmonic r²SCAN+rVV10 modes and Allen–Feldman diffusivities of our DFT code, with the cells pooled. A participation ratio is 1 where all atoms share a mode's energy equally.", "known_error": "They weren't checked against measurements. In four cells of various glasses, VASP's wavenumbers agreed within about 5 cm⁻¹ (root mean square). So small a cell describes the lowest band poorly, and overstates a localised mode's participation ratio.", "columns": ["per cent of the modes", "their mean diffusivity in mm²/s", "per cent of the conductivity at 300 K", "their mean participation ratio at Γ", "per cent of the infrared intensity at Γ, by the Born charges of every cell"], "by_wavenumber_per_cm": {"0 to 50": [8.3, 0.458, 27.5, 0.38, 0.4], "50 to 100": [18.2, 0.252, 32.7, 0.44, 2.2], "100 to 150": [18.4, 0.159, 20.5, 0.42, 6.4], "150 to 200": [11.0, 0.09, 6.8, 0.29, 6.7], "200 to 250": [5.6, 0.034, 1.2, 0.1, 7.4], "250 to 300": [7.5, 0.031, 1.5, 0.1, 12.9], "300 to 350": [9.1, 0.044, 2.3, 0.12, 21.9], "350 to 400": [13.7, 0.073, 5.5, 0.2, 30.4], "400 to 450": [8.0, 0.045, 1.9, 0.14, 11.2], "450 to 500": [0.1, 0.017, 0.0, 0.02, 0.5]}}, "dielectric_response": {"method": "Perturbation theory in r²SCAN+rVV10 by our DFT code, on one shifted k-point, with the ions' part from the harmonic modes at Γ. One soft mode can dominate that part in a cell, so these are medians over every cell.", "known_error": "These weren't checked against measurements, and defect levels in a quenched cell's gap can inflate them. In 99 chalcogenide cells the electronic constant was a median 6% above that of a method in VASP, and the static one 9%.", "electronic_dielectric_constant": 5.68, "static_dielectric_constant": 9.33, "mean_born_charges_e": {"Ge": 2.5, "S": -1.53, "Se": -1.21}}, "run_times": ["r²SCAN+rVV10 relaxation, perturbation theory with a field and Allen–Feldman sums in our DFT code, 6 runs (100 atoms): 631 to 845 s each on 16 vCPUs (AMD EPYC)."]}